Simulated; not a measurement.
{"formula": "RbTiO(PO4)", "space_group": "Pna2_1", "property": "the elastic constants, and the bulk, shear and Young's moduli, in HSE06+D3", "method": {"name": "small strains in HSE06, starting from the crystal as relaxed in HSE06+D3", "program": "dft", "run_in": "HSE06+D3", "as_run": ["The DFT code strained the relaxed crystal in HSE06+D3. Its stresses are corrected for a coarse k-mesh by runs of r²SCAN+rVV10."], "in_general": "The crystal is relaxed in HSE06, with D3 dispersion if its ground state is in HSE06+D3 or has layers, chains or molecules, and strained slightly along each independent direction, in its magnetic order. Each cell's atoms are relaxed on a coarse k-mesh, and r²SCAN's change of stress on a fine one corrects for that, except in magnetic, correlated or nearly gapless insulators. The moduli are Hill's means at 0 K. The DFT code relaxes the crystal and each strained cell's atoms, and gives the stresses. Our own scripts combine them and fit the constants."}, "notes": ["The DFT code strained the relaxed crystal in HSE06+D3. Its stresses are corrected for a coarse k-mesh by runs of r²SCAN+rVV10."], "structure": {"cell": {"a": 12.858, "b": 6.462, "c": 10.453}, "sites": [["Rb", "4a", 0.1059, 0.1891, 0], ["Rb", "4a", 0.114, 0.7847, 0.2476], ["Ti", "4a", 0.1288, 0.4998, 0.5707], ["Ti", "4a", 0.247, 0.7631, 0.8202], ["P", "4a", 0.0003, 0.3336, 0.3159], ["P", "4a", 0.1801, 0.0035, 0.5633], ["O", "4a", 0.0129, 0.4802, 0.4285], ["O", "4a", 0.0136, 0.5398, 0.6923], ["O", "4a", 0.095, 0.8073, 0.837], ["O", "4a", 0.0983, 0.2011, 0.2959], ["O", "4a", 0.1123, 0.1927, 0.5922], ["O", "4a", 0.1138, 0.8134, 0.5328], ["O", "4a", 0.221, 0.4606, 0.4333], ["O", "4a", 0.223, 0.5502, 0.687], ["O", "4a", 0.2483, 0.4609, 0.1778], ["O", "4a", 0.2477, 0.5442, 0.9482]], "relaxed_in": "HSE06+D3", "starting_structure": "a measured one from the Crystallography Open Database"}, "values": {"bulk_modulus_in_HSE06+D3_in_GPa": 95, "shear_modulus_in_HSE06+D3_in_GPa": 58, "Young's_modulus_in_HSE06+D3_in_GPa": 145}, "notes_on_the_results": {"notes": ["Elastic constants in GPa (atoms relaxed under strains of about 1%, x along a and y in the plane of a and b): C₁₁ = 178, C₁₂ = 46.5, C₁₃ = 51.1, C₂₂ = 176, C₂₃ = 61.9, C₃₃ = 181, C₄₄ = 59.1, C₅₅ = 58.4, C₆₆ = 49.8.", "A polycrystal, by Hill's mean: bulk modulus 94.7 GPa, shear modulus 58.2 GPa, Young's modulus 145 GPa, Poisson's ratio 0.25.", "Held at the hybrid's lattice and not its own, and with its atoms relaxed, r²SCAN+rVV10 gives a bulk modulus of 99.1 GPa and a shear modulus of 58.6 GPa."]}, "run_times": {"this_calculation": ["r²SCAN+rVV10 relaxation in a fixed cell for the elastic constants, 7 runs (64 atoms, 24 k-points): from 81 s (7 steps) to 3.0 min (8 steps) on 16 vCPUs, summing to 13 min.", "HSE06+D3 relaxation in a fixed cell for the elastic constants, 6 runs (64 atoms, 2 k-points): from 25 s to 36 s (both of those: 5 steps) on 16 vCPUs (AMD EPYC), summing to 2.9 min.", "r²SCAN+rVV10 single point for the elastic constants, 6 runs (64 atoms, 2 k-points): 31 to 32 s each on 4 vCPUs (AMD EPYC), summing to 3.1 min.", "r²SCAN+rVV10 single point for the elastic constants, 6 runs (64 atoms, 24 k-points): 20 to 52 s each on 16 vCPUs (AMD EPYC), summing to 2.8 min.", "Together these used 5.3 vCPU-hours."]}}